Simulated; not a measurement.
{"formula": "CsClO3", "space_group": "R3m", "property": "electric field gradients and quadrupole couplings", "method": {"name": "r²SCAN", "program": "dft", "known_error": "In our tests on 74 crystals, 83 quadrupole couplings of various elements lay typically 10% from the measured ones, and within 25% four times in five, though small ones can be far off."}, "notes": ["The gradients are for atoms at rest. Vzz is the tensor's principal value of largest size. A coupling is the size of eQVzz/h, for the isotope's tabulated quadrupole moment Q (Stone, IAEA, INDC(NDS)-0833, 2021).", "The remaining notes are on the crystal's structure and ground state.", "The gap in r²SCAN is typically 20 to 30% too narrow, by our tests."], "structure": {"cell": {"a": 6.434, "c": 8.211}, "sites": [["Cs", "3a", 0, 0, 0], ["Cl", "3a", 0, 0, 0.4644], ["O", "9b", 0.1241, 0.8759, 0.3953]], "relaxed_in": "r²SCAN", "starting_structure": "a measured one from the Crystallography Open Database"}, "values": {"sites": {"Cs": {"Vzz_1e21_V_per_m2": 3.02, "asymmetry": 0.0, "isotope": "133Cs", "quadrupole_coupling_size_MHz": 0.25, "highest_NQR_line_MHz": 0.054}, "Cl": {"Vzz_1e21_V_per_m2": -28.4, "asymmetry": 0.0, "Vzz_axis": "along c", "isotope": "35Cl", "quadrupole_coupling_size_MHz": 56.0, "highest_NQR_line_MHz": 28.0}, "O": {"Vzz_1e21_V_per_m2": 18.7, "asymmetry": 0.08, "isotope": "17O", "quadrupole_coupling_size_MHz": 11.6, "highest_NQR_line_MHz": 3.46}}}, "ground_state": {"method": "r²SCAN", "program": "dft", "energy_above_hull_meV_per_atom": 90, "magnetic_order": "none"}, "notes_on_the_results": {"notes": ["By Löwdin's projections, Cl's p orbital along the axis of Vzz holds 1.49 electrons, and the two across it 0.96 each on average. These counts move charge from anions to cations, so they compare only between sites with like neighbours, and to about 0.03 electron. In our tests such counts followed large changes of a gradient, but not always those of about 10%."]}, "run_times": {"this_property": ["r²SCAN single point with electric field gradients (5 atoms, 500 k-points): 6 s on 4 vCPUs (AMD EPYC).", "r²SCAN single point (5 atoms, 500 k-points): 9 s on 4 vCPUs (AMD EPYC).", "Together these used 60 vCPU-seconds."]}}